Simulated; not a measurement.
{"material": "amorphous Zr₀.₆Si₀.₄O₁.₇₁N₀.₁₉ on 4H-SiC", "family": "amorphous insulators on GaN and silicon carbide", "design": {"channel": "4H-SiC", "host": "Zr", "guest": "Si", "share": 0.4, "nitrogen": 0.1}, "what": "one cell of amorphous Zr₀.₆Si₀.₄O₁.₇₁N₀.₁₉", "formula": "Zr21N6O61Si14", "method": "Quenched from the melt with the learned potential PET-MAD, which also gave the vibrations, and relaxed with its cell in r²SCAN (our DFT code). The gap with vibrations is from one snapshot, so its difference from the gap at rest is noisy. A gap is at Γ. It passes over one filled level for every 20 anions, and up to as many empty ones that are spread over fewer than ten atoms. The optical permittivity is from r²SCAN in VASP.", "check_against_measurements": {"summary": "Barriers for holes were compared with 18 photoemission values from three groups, mostly of simple oxides on GaN. A change of insulator within one group's values was 0.63 eV off, against 1.03 eV for predicting no change, but among the metal oxides alone it was hardly better than predicting no change. Barriers for electrons failed the same check (1.6 eV off, no better than no change), and oxynitrides, the interface's own dipole and the other properties are unchecked.", "properties": {"barrier for holes": {"bar": "missed, with an error in a change of 0.63 eV, where 0.5 was allowed and predicting no change gives 1.03", "least_change_taken_as_resolved": "0.65 eV"}}, "failed": {"barrier for electrons": "an error in a change of 1.63 eV, against a bar of 0.50 and 1.60 for predicting no change"}}, "known_limit": "Against 12 measured cases on GaN and SiC, ten of this method's conduction edges were within about 0.8 eV, as often high as low. MgO's was about 3 eV too low, and that of an oxide of Al and Ti 1.5 eV too high. So a change in the barrier for electrons between insulators was no better than predicting none.", "caveats": ["By our own rule, a cell is partly crystallised if its cations' strongest Bragg peak is over half a perfect crystal's. Glassy ones have 0.15 to 0.4 of it, and some lie between.", "The hybrid's gaps of these glasses can miss those of real films by about 2 eV either way. Silica's is 9.9 eV against a measured 8.9 (Afanas'ev and Stesmans, 2000), and MgO's barriers on GaN are 2.3 eV for holes and 0.1 for electrons, against a measured 1.2 and 2.8 (Supardan and colleagues, 2019)."], "quench_ps": 13.8, "partly_crystallised": false, "density_g_cm3": 3.798, "optical_permittivity_zz": 3.416, "gap_ev": {"r2scan": 4.396, "hse06": 5.408, "dielectric_dependent_pbe0": 6.562, "dielectric_dependent_pbe0_with_vibrations": 6.406}, "cations": {"Si": {"anions_around": 4.0, "median_bond_angstrom": 1.639}, "Zr": {"anions_around": 5.81, "median_bond_angstrom": 2.107}}, "largest_force_left_ev_angstrom": 0.06, "structure_from_learned_potential": {"lattice_angstrom": [[11.382, 0.0, 0.0], [0.0, 11.382, 0.0], [0.0, 0.0, 11.382]], "sites_fractional": [["O", 0.6993, 0.2979, 0.2242], ["Si", 0.6896, 0.2612, 0.366], ["Zr", 0.2122, 0.0153, 0.4721], ["O", 0.2219, 0.7106, 0.6183], ["Si", 0.4408, 0.9186, 0.1424], ["O", 0.1689, 0.4276, 0.7526], ["O", 0.1765, 0.729, 0.3693], ["Si", 0.6805, 0.9495, 0.1957], ["O", 0.9537, 0.6787, 0.7009], ["O", 0.8247, 0.2049, 0.3815], ["Zr", 0.438, 0.231, 0.5081], ["O", 0.6453, 0.5234, 0.6115], ["O", 0.209, 0.8197, 0.0565], ["O", 0.6891, 0.9827, 0.5264], ["Zr", 0.0093, 0.6913, 0.3427], ["Zr", 0.569, 0.6743, 0.2228], ["O", 0.1781, 0.7011, 0.8553], ["N", 0.7203, 0.4261, 0.0239], ["Zr", 0.3819, 0.8954, 0.6723], ["O", 0.5505, 0.0054, 0.1772], ["O", 0.4682, 0.8768, 0.0049], ["Zr", 0.9627, 0.1984, 0.5123], ["O", 0.4477, 0.5423, 0.2538], ["O", 0.5182, 0.9662, 0.7843], ["N", 0.7648, 0.7218, 0.5523], ["O", 0.7144, 0.5368, 0.2485], ["O", 0.4482, 0.0395, 0.586], ["O", 0.4773, 0.4172, 0.0271], ["O", 0.8869, 0.3836, 0.5768], ["O", 0.2851, 0.912, 0.83], ["Zr", 0.9219, 0.9023, 0.1266], ["Zr", 0.6437, 0.8276, 0.4743], ["Zr", 0.3302, 0.7627, 0.924], ["N", 0.942, 0.294, 0.9548], ["O", 0.4314, 0.7282, 0.7866], ["O", 0.0576, 0.5819, 0.1845], ["O", 0.7247, 0.899, 0.0652], ["Zr", 0.6118, 0.0656, 0.6572], ["O", 0.4327, 0.3935, 0.4386], ["Zr", 0.1571, 0.045, 0.8205], ["O", 0.9079, 0.55, 0.4114], ["O", 0.1664, 0.0406, 0.9932], ["O", 0.3178, 0.8577, 0.4866], ["O", 0.4425, 0.7963, 0.2131], ["O", 0.9714, 0.787, 0.0102], ["Zr", 0.09, 0.3977, 0.2365], ["Si", 0.8687, 0.0208, 0.726], ["O", 0.2158, 0.0092, 0.6474], ["O", 0.9021, 0.7869, 0.252], ["Zr", 0.5883, 0.6599, 0.7211], ["Si", 0.9038, 0.1474, 0.9353], ["O", 0.0814, 0.9512, 0.192], ["Zr", 0.6314, 0.8987, 0.9019], ["Zr", 0.0989, 0.3708, 0.9176], ["N", 0.2526, 0.4436, 0.2868], ["Si", 0.2014, 0.298, 0.694], ["O", 0.58, 0.6209, 0.0563], ["O", 0.3185, 0.9891, 0.1617], ["Zr", 0.3378, 0.4734, 0.1177], ["Zr", 0.7231, 0.5606, 0.4489], ["O", 0.0459, 0.063, 0.4514], ["N", 0.9682, 0.0638, 0.829], ["O", 0.0488, 0.2215, 0.2227], ["O", 0.0841, 0.5279, 0.5539], ["Zr", 0.887, 0.1958, 0.2039], ["Si", 0.7946, 0.3343, 0.9286], ["O", 0.0296, 0.3538, 0.4085], ["O", 0.9062, 0.9003, 0.6645], ["Si", 0.2639, 0.7219, 0.4809], ["O", 0.8462, 0.1318, 0.6357], ["Zr", 0.11, 0.608, 0.7163], ["Si", 0.1916, 0.9543, 0.1032], ["O", 0.349, 0.6101, 0.4548], ["Si", 0.5878, 0.4978, 0.9813], ["Si", 0.7559, 0.4244, 0.1713], ["Si", 0.899, 0.7695, 0.6043], ["O", 0.0935, 0.2456, 0.6195], ["O", 0.6625, 0.8369, 0.2836], ["O", 0.8932, 0.3856, 0.1882], ["O", 0.5768, 0.1862, 0.3929], ["Si", 0.3657, 0.4958, 0.3696], ["O", 0.1891, 0.224, 0.8233], ["O", 0.7914, 0.028, 0.2337], ["Zr", 0.0929, 0.6647, 0.0235], ["O", 0.041, 0.534, 0.9115], ["N", 0.5871, 0.2386, 0.637], ["O", 0.917, 0.0807, 0.0603], ["O", 0.288, 0.6127, 0.0335], ["Si", 0.9808, 0.4552, 0.4965], ["O", 0.9844, 0.7775, 0.4921], ["O", 0.3265, 0.2861, 0.6387], ["O", 0.6821, 0.7579, 0.8288], ["O", 0.5908, 0.6582, 0.4011], ["O", 0.5766, 0.5303, 0.844], ["O", 0.6969, 0.3805, 0.4445], ["O", 0.776, 0.3841, 0.8], ["Zr", 0.7096, 0.3603, 0.6424], ["O", 0.1841, 0.3817, 0.069], ["O", 0.5246, 0.7929, 0.6009], ["O", 0.3027, 0.1453, 0.425], ["O", 0.7398, 0.0005, 0.79], ["O", 0.7613, 0.1895, 0.9304]]}, "structure_after_r2scan": {"lattice_angstrom": [[11.314, 0.046, 0.26], [0.046, 11.298, 0.03], [0.26, 0.03, 11.53]], "sites_fractional": [["O", 0.709, 0.2997, 0.2285], ["Si", 0.6999, 0.2585, 0.3683], ["Zr", 0.2317, 0.0258, 0.4762], ["O", 0.225, 0.7195, 0.6118], ["Si", 0.4265, 0.9141, 0.1371], ["O", 0.1535, 0.427, 0.7551], ["O", 0.1773, 0.747, 0.3696], ["Si", 0.6615, 0.9617, 0.1909], ["O", 0.9521, 0.6752, 0.7037], ["O", 0.8354, 0.2006, 0.377], ["Zr", 0.4424, 0.2432, 0.5086], ["O", 0.6451, 0.5189, 0.6126], ["O", 0.1991, 0.8142, 0.0473], ["O", 0.695, 0.9845, 0.5255], ["Zr", 0.0112, 0.7009, 0.3452], ["Zr", 0.5735, 0.6785, 0.2238], ["O", 0.1759, 0.6795, 0.8555], ["N", 0.7319, 0.4284, 0.0281], ["Zr", 0.3793, 0.8917, 0.6708], ["O", 0.5289, 0.0102, 0.1687], ["O", 0.4543, 0.8761, 0.9995], ["Zr", 0.9724, 0.1958, 0.5037], ["O", 0.4548, 0.5423, 0.2464], ["O", 0.5069, 0.9661, 0.7815], ["N", 0.7575, 0.7187, 0.5644], ["O", 0.7216, 0.5385, 0.251], ["O", 0.442, 0.0432, 0.5833], ["O", 0.4915, 0.4295, 0.0198], ["O", 0.8912, 0.3859, 0.5798], ["O", 0.273, 0.8986, 0.8249], ["Zr", 0.9023, 0.8911, 0.1341], ["Zr", 0.6494, 0.8317, 0.4714], ["Zr", 0.3265, 0.7532, 0.9183], ["N", 0.9425, 0.2793, 0.9626], ["O", 0.4345, 0.7221, 0.7816], ["O", 0.0605, 0.5851, 0.1958], ["O", 0.711, 0.9041, 0.0639], ["Zr", 0.6032, 0.0657, 0.6522], ["O", 0.4397, 0.4033, 0.4345], ["Zr", 0.1514, 0.0394, 0.8198], ["O", 0.912, 0.554, 0.4167], ["O", 0.1598, 0.0378, 0.9913], ["O", 0.3291, 0.8637, 0.4812], ["O", 0.4376, 0.7918, 0.2073], ["O", 0.9579, 0.7726, 0.023], ["Zr", 0.0951, 0.3965, 0.2364], ["Si", 0.8634, 0.0236, 0.7249], ["O", 0.2162, 0.0092, 0.6498], ["O", 0.8843, 0.786, 0.2704], ["Zr", 0.6022, 0.6672, 0.7167], ["Si", 0.9008, 0.1338, 0.9424], ["O", 0.0641, 0.9357, 0.1882], ["Zr", 0.6223, 0.9101, 0.9006], ["Zr", 0.0993, 0.3647, 0.9262], ["N", 0.2576, 0.4449, 0.2839], ["Si", 0.1953, 0.2991, 0.6928], ["O", 0.5999, 0.6308, 0.0587], ["O", 0.3, 0.9797, 0.1616], ["Zr", 0.346, 0.4705, 0.1138], ["Zr", 0.725, 0.5572, 0.4493], ["O", 0.0639, 0.0607, 0.4481], ["N", 0.9607, 0.0551, 0.8292], ["O", 0.053, 0.2182, 0.2217], ["O", 0.0914, 0.5278, 0.5495], ["Zr", 0.8917, 0.1952, 0.1953], ["Si", 0.7962, 0.3235, 0.9374], ["O", 0.0337, 0.3558, 0.4071], ["O", 0.8945, 0.8969, 0.6697], ["Si", 0.2671, 0.732, 0.4728], ["O", 0.8567, 0.1325, 0.6309], ["Zr", 0.1136, 0.611, 0.7067], ["Si", 0.1773, 0.9472, 0.099], ["O", 0.3489, 0.6172, 0.4423], ["Si", 0.6074, 0.5091, 0.9818], ["Si", 0.7655, 0.4271, 0.1726], ["Si", 0.8923, 0.7661, 0.6108], ["O", 0.0975, 0.2449, 0.6122], ["O", 0.6477, 0.8502, 0.2825], ["O", 0.9036, 0.3878, 0.1858], ["O", 0.5845, 0.1847, 0.3964], ["Si", 0.3684, 0.4993, 0.3619], ["O", 0.1834, 0.2197, 0.8176], ["O", 0.7715, 0.0392, 0.2269], ["Zr", 0.0873, 0.656, 0.0295], ["O", 0.0276, 0.5193, 0.9401], ["N", 0.5868, 0.2407, 0.6369], ["O", 0.9227, 0.0665, 0.0633], ["O", 0.2895, 0.6094, 0.0337], ["Si", 0.9853, 0.4577, 0.4973], ["O", 0.9805, 0.7751, 0.4981], ["O", 0.3256, 0.2981, 0.6395], ["O", 0.6825, 0.7755, 0.8229], ["O", 0.5992, 0.6621, 0.3999], ["O", 0.6073, 0.5422, 0.8458], ["O", 0.7055, 0.3761, 0.4487], ["O", 0.7752, 0.3587, 0.8064], ["Zr", 0.7137, 0.3581, 0.6497], ["O", 0.1928, 0.3777, 0.0697], ["O", 0.5273, 0.798, 0.5973], ["O", 0.3137, 0.162, 0.4231], ["O", 0.7285, 0.017, 0.7862], ["O", 0.7579, 0.1795, 0.954]]}, "run_times": ["r²SCAN and HSE06 on the channel's crystal in our DFT code (8 atoms): 8 s on 16 vCPUs (Intel Xeon).", "melt, quench and vibrations of the glass with PET-MAD, 6 runs (102 atoms): 2,587 to 2,703 s each on 4 vCPUs (AMD EPYC).", "r²SCAN relaxation of the glass in our DFT code, 6 runs (102 atoms): 166 to 780 s each on 16 vCPUs (AMD EPYC, Intel Xeon).", "levels of the glass in our DFT code, once with HSE06 and twice with dielectric-dependent PBE0, 6 runs (102 atoms): 200 to 334 s each on 16 vCPUs (AMD EPYC, Intel Xeon).", "melt and quench of the insulator on the channel with PET-MAD, 10 runs (281 atoms): 1,147 to 3,173 s each on 16 vCPUs (AMD EPYC).", "r²SCAN relaxation of the stack in our DFT code, 10 runs (377 atoms): 172 to 759 s each on 16 vCPUs (AMD EPYC, Intel Xeon)."]}